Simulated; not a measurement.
{"formula": "Nd4O4Se3", "space_group": "Amm2", "property": "spontaneous polarisation and its reversal", "method": {"name": "r²SCAN, by the Berry phase along a path from a relaxed non-polar structure, at 0 K", "program": "Our DFT code, with our own scripts for that structure, the path, the branch and the barrier", "known_error": "In our tests on 22 ferroelectric phases, the polarisation at 0 K was typically 28% from the one measured at finite temperature and usually too high, by half or more in all five with barriers under 5 meV per atom. At worst it was 6.6 times the measured one in SrBi₂Ta₂O₉ and 3.5 times in Sn₂P₂S₆, or 1.9 and 2.3 times other published values, which we took up only after seeing those misses. No measurement tests the barrier or the field."}, "notes": ["The polarisation is the change from the reference, a non-polar structure halfway to the reversed crystal, on the one branch that the Berry phase follows over 6 points of a path from there to the crystal, which are interpolated and not relaxed. It is the charge that this route carries, and one that moves other atoms, or turns whole molecules, can give another size or the opposite sign.", "The reference was relaxed with its symmetry held, and is given with its own axes, origin and order of sites.", "The reference is the top of the path. Another route could be easier.", "The ideal field comes from the path's steepest slope of the energy against the polarisation, with the whole crystal turning over at once. Real crystals switch at far lower fields, by moving the walls between domains, if they don't break down first.", "Of three far references that were found, DFT was given only the two that a learned potential, PET-OMat, chose after relaxing each itself. No value here is the potential's.", "The tests that give the known error had no compound of Nd.", "The remaining notes are on the crystal's structure and ground state.", "Nd is calculated as trivalent, with its 4f electrons held in the core, so their moment and levels are left out. Its PAW file is pslibrary's, regenerated with an added f projector that was set by agreement with VASP.", "The gap in r²SCAN is typically 20 to 30% too narrow, by our tests."], "caution": "Some of these results are doubtful; see the notes after them.", "structure": {"cell": {"a": 8.494, "b": 4.016, "c": 12.955}, "sites": [["Nd", "2a", 0, 0, 0], ["Nd", "2b", 0.5, 0, 0.017], ["Nd", "4c", 0.2367, 0, 0.6827], ["O", "2a", 0, 0, 0.5875], ["O", "2b", 0.5, 0, 0.6151], ["O", "4c", 0.244, 0, 0.087], ["Se", "2a", 0, 0, 0.3112], ["Se", "4c", 0.3541, 0, 0.3551]], "relaxed_in": "r²SCAN", "starting_structure": "a measured one from the Crystallography Open Database"}, "values": {"spontaneous_polarisation_μC_per_cm2": 4.4, "switching_barrier_upper_bound_meV_per_atom": 4.5, "polar_well_depth_upper_bound_meV_per_atom": 4.5, "ideal_switching_field_upper_bound_MV_per_cm": 14.2, "its_components_along_the_axes_μC_per_cm2": {"c": 4.4}, "quanta_between_branches_μC_per_cm2": {"c": 93.9}, "shifts_along_the_polarisation_Å": {"Nd1": 0.0, "Nd2": 0.04, "Nd3": 0.01, "O1": -0.02, "O2": 0.05, "O3": -0.01, "Se1": -0.08, "Se2": -0.03}, "reference_band_gap_eV": 1.39, "reference_energy_above_the_crystal_meV_per_atom": 4.5, "reference_structure": {"space_group": "C2/m", "cell": {"a": 13.001, "b": 4.019, "c": 8.427, "beta": 93.56}, "sites": [["Nd", "4i", 0.3306, 0, 0.8731], ["Nd", "4i", 0.3443, 0, 0.3945], ["O", "4i", 0.2453, 0, 0.6199], ["O", "4i", 0.2673, 0, 0.1308], ["Se", "2a", 0, 0, 0], ["Se", "4i", 0.0266, 0, 0.3185]]}}, "ground_state": {"method": "r²SCAN", "program": "our DFT code", "energy_above_hull_meV_per_atom": 0, "magnetic_order_without_4f_moments": "none"}, "notes_on_the_results": {"notes": ["The shifts of the crystal's sites run from the reference to the crystal, and are measured from the mean of the O atoms. The largest shift in any direction is 0.49 Å, of Se.", "The path has a gap at every point that was calculated.", "The search went on to far references, which take a large shear, or a shift of over 1.2 Å for some atom or 0.56 Å as a root mean square. Their paths' values are printed only for comparison, since a real crystal may well not switch by so long a route.", "A far one, in space group P2/m, lies 335 meV per atom above the crystal. Its unrelaxed path's barrier is 882 meV per atom, and it carries 4.4 μC/cm².", "A far one, in space group P2/m, lies 609 meV per atom above the crystal. It gives no polarisation, since it has no gap, or one under 0.15 eV, in r²SCAN (whose gaps are usually too narrow)."]}, "run_times": {"this_property": ["Our DFT code, r²SCAN relaxation, 2 runs (11 atoms, 48 k-points): 27 s (8 steps) and 34 s (9 steps) on 4 vCPUs (AMD EPYC).", "Our DFT code, r²SCAN relaxation, 4 runs (11 atoms): from 11 s (48 k-points, 5 steps) to 23 s (48 k-points, 15 steps) on 16 vCPUs (AMD EPYC), summing to 65 s.", "Our DFT code, r²SCAN single point (11 atoms, 200 k-points): 28 s on 4 vCPUs (Intel Xeon).", "Our DFT code, r²SCAN single point (11 atoms, 384 k-points): 13 s on 16 vCPUs (AMD EPYC).", "Our DFT code, r²SCAN single point with band energies, 2 runs (11 atoms, 48 k-points): 11 s (bands at 93 k-points) and 11 s (bands at 146 k-points) on 16 vCPUs (AMD EPYC).", "Our DFT code, r²SCAN single point with band energies, 4 runs (11 atoms, 48 k-points): from 13 s (bands at 11 k-points) to 22 s (bands at 26 k-points) on 4 vCPUs (AMD EPYC), summing to 74 s.", "Our DFT code, r²SCAN single point with Berry-phase polarisation, 15 runs (11 atoms, 256 k-points): 26 s to 2.2 min each on 16 vCPUs (AMD EPYC), summing to 17 min.", "Our DFT code, r²SCAN single point with Berry-phase polarisation (11 atoms, 256 k-points): 89 s on 4 vCPUs (AMD EPYC).", "The learned potential PET-OMat, screening of polarisation-switching paths (11 atoms, 3 paths): 17 s on 4 vCPUs (Intel Xeon).", "Together these used 5.2 vCPU-hours."]}}